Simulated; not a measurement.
{"formula": "YbNbO4", "space_group": "C2/c", "property": "Bader charges", "method": {"name": "r²SCAN, with Bader's analysis of the density", "program": "our DFT code", "known_error": "In our tests on over 100 crystals, our DFT code's and VASP's mean charges of an element differed by 0.01 e in the median, and by about 0.3 e at most, in perchlorates, where our DFT code's match a calculation with all the electrons."}, "notes": ["Sites are numbered by element in the order of the structure's list, and are given only where an element's atoms differ by 0.05 e or more.", "A Bader charge is not an oxidation state: in a salt it's usually smaller, and in an alloy it also counts how the atoms share the space.", "Our own script averages the atoms' charges, and gives any maximum of the density on a bond between two like atoms of a non-metal or metalloid to those atoms.", "The values leave out spin–orbit coupling.", "The remaining notes are on the crystal's structure and ground state.", "r²SCAN binds trivalent Yb too weakly, by about 0.6 eV for each Yb atom beyond its usual error, and divalent YbCl₂ by 0.4, in our tests against measurement. It also puts Yb's filled 4f levels too high, which narrows the gap of a compound of divalent Yb or closes it.", "Beside the open 4f shell of trivalent Ce, Eu or Yb, the gap in r²SCAN usually opens at the 4f levels, and was 4 to 8 times too narrow in our tests on five oxides.", "With spin–orbit coupling a gap in r²SCAN is usually too narrow, so it needn't be nearer the real one than the gap without.", "r²SCAN can choose the wrong magnetic order, or give one to a crystal that really has none."], "caution": "The crystal's structure or ground state is in some doubt; see the notes after the results.", "values": {"mean_charges_e": {"Yb": 2.23, "Nb": 2.81, "O": -1.26}, "charges_of_unlike_sites_e": {"O1": -1.24, "O2": -1.29}, "mean_basin_volumes_Å3": {"Yb": 11.6, "Nb": 9.5, "O": 12.6}}, "structure": {"cell": {"a": 7.029, "b": 10.821, "c": 5.065, "beta": 132.15}, "sites": [["Yb", "4e", 0, 0.1279, 0.25], ["Nb", "4e", 0, 0.6099, 0.25], ["O", "8f", 0.1652, 0.2871, 0.6652], ["O", "8f", 0.2485, 0.4685, 0.2053]], "relaxed_in": "r²SCAN", "starting_structure": "a calculated one from the Materials Project"}, "ground_state": {"method": "r²SCAN", "program": "our DFT code", "energy_above_hull_meV_per_atom": 0, "magnetic_order": "ferromagnetic", "kind_of_order_is_decided_in_this_method": false}, "notes_on_the_results": {"notes": ["The remaining notes are on the crystal's structure and ground state.", "The magnetic order is undecided, since the lowest states are too close to rank with confidence.", "The gap depends on the order: in r²SCAN and on the same k-points, another state, with opposed spins and no net moment, has a gap that is 0.10 eV wider."]}, "run_times": {"this_property": ["Our DFT code, r²SCAN single point with Bader charges (12 atoms, 288 k-points, spin-polarised): 42 s on 16 vCPUs (AMD EPYC)."]}}